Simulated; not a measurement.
{"material": "Al0.75Sc0.25N with Ge on 6.25% of the cation sites and compensating vacancies on 2.08% of the cation sites, stress-free", "wanted": "its permittivity, stiffness and piezoelectric constants", "series": ["Wurtzites with 3 Ge on cation sites and 1 cation vacancy, in a cell of 48 formula units, stress-free: the host changes", "Al0.75Sc0.25N with 3 X on cation sites and 1 cation vacancy, in a cell of 48 formula units, stress-free: the element X changes", "Al0.75Sc0.25N with 3n Ge on cation sites and n cation vacancies, in a cell of 48 formula units, stress-free: the number n changes"], "method": "Plane-wave PAW DFT in our DFT code, at 0 K, in a neutral periodic cell of 48 formula units, Al32Sc12Ge3N48, with a smooth cutoff centred at 570 eV (510 in HSE06). Structures were searched with the learned potential PET-MAD, and relaxed on the forces of r²SCAN+rVV10. The cations are in one fixed quasi-random arrangement. Vacancies and guest anions are on the lowest sites that a search of the stress-free phase found. The cell's a and c are relaxed, and it keeps its hexagonal shape. Values in r²SCAN, PBEsol, LDA and HSE06 are each relaxed again in that functional, on its own lattice. Gaps are between the last filled and the first empty level on four k-points that include Γ, after a search for lower electronic states. Optical permittivities and Born charges are by perturbation theory, on k-points that our DFT code refines. The ions' harmonic response, the stiffness and the Berry phases are by finite differences on the k-point (¼, ¼, ¼), and in HSE06 on those four points.", "definitions": "Permittivities are relative and at fixed strain, stiffnesses are at fixed field, and piezoelectric constants are the proper ones. All are those of one domain, with no part from moving walls, hopping defects or a change of phase. Axis 3 is c, from a cation to the anion that it bonds along c, and the tensors are averaged about it. d33f = e33/C33 and e31f = e31 − e33·C13/C33 are a clamped film's, kt² = e33²/(e33² + ε₀·ε33·C33), and the sound speed is the longitudinal one at open circuit. The effective polar frequency is that at which one vibration with all the Born charges' strength would give the ions' part of the permittivity. The shifts are means along axis 3, for a field or a strain along it, and linearity is tested only there. Coordinations are Hoppe's effective ones.", "known_errors": ["Mean errors of r²SCAN+rVV10 against measurements at room temperature, with marks that were set beforehand: undoped wurtzites' stiffness, 5% on 15 values (mark 10%); undoped wurtzites' piezoelectric constants, 17% on 6 values (mark 20%); undoped wurtzites' static permittivity, 8% on 5 values (mark 15%); AlScN's stiffness, 5% on 14 values (mark 10%) and 8% on 6 changes with doping (mark 50%); AlScN's piezoelectric constants e, 10% on 11 values (mark 20%) and 22% on 2 changes with doping (mark 50%); AlScN's piezoelectric constants d, 13% on 7 values (mark 30%); d33 in wurtzite alloys other than AlScN, 57% on 4 values (mark 30%), which misses; their gain in d33, 37% on 6 changes with doping (mark 50%); AlN alloys' coupling, 36% on 7 values (mark 30%) and 65% on 2 changes with doping (mark 50%), which misses; AlN alloys' sound speed, 6% on 5 values (mark 7%) and 20% on 3 changes with doping (mark 50%); AlN alloys' static permittivity, 19% on 8 values (mark 20%); wurtzites' optical permittivity, 12% on 11 values (mark 10%) and 37% on 5 changes with doping (mark 50%), which misses.", "For AlN and its alloys alone, the sizes were off by these amounts: static permittivity −35 to +15% (9 values); constants e −13 to +24% (14 values); constants d −22 to +28% (9 values); coupling −4 to +94% (7 values); stiffness −16 to +14% (19 values); optical permittivity −6 to −3% (3 values).", "Most alloys' measured values are films' or resonators', and laboratories differ by up to about half, so that error may not all be the method's. Strained films, GaN's piezoelectric constants and hosts other than AlN, GaN and ZnO weren't checked against measurements.", "Against denser k-meshes, in three alloys, the semilocal permittivities, stiffnesses and e33 moved by 0.2% at most, and the shears' e by under 2%.", "In 8 polar cells VASP, along our DFT code's patterns of shifts, differed on average by 12.6% in the ions' part of ε33, 1.2% in e33 and 0.3% in C33.", "In 12 nitride alloys, the standard deviation between two or three quasi-random arrangements was 0 to 8% in e33, 1 to 12% in d33f and 0 to 5% in ε33."], "phases": {"wurtzite": {"static_permittivity_33": {"r²SCAN+rVV10": 12.23, "r²SCAN": 12.2, "PBEsol": 13.08, "LDA": 12.85, "HSE06": 12.0}, "static_permittivity_11": {"r²SCAN+rVV10": 9.32, "r²SCAN": 9.35, "PBEsol": 9.89, "LDA": 9.69, "HSE06": 9.14}, "optical_permittivity_33": {"r²SCAN+rVV10": 5.08, "r²SCAN": 5.06, "PBEsol": 5.56, "LDA": 5.49, "HSE06": 4.84}, "optical_permittivity_11": {"r²SCAN+rVV10": 4.87, "r²SCAN": 4.85, "PBEsol": 5.29, "LDA": 5.23, "HSE06": 4.66}, "e33_C_per_m2": {"r²SCAN+rVV10": 2.16, "r²SCAN": 2.08, "PBEsol": 2.27, "LDA": 2.38, "HSE06": 2.16}, "e31_C_per_m2": {"r²SCAN+rVV10": -0.57, "r²SCAN": -0.55, "PBEsol": -0.59, "LDA": -0.62, "HSE06": -0.56}, "e15_C_per_m2": {"r²SCAN+rVV10": -0.29, "r²SCAN": -0.27, "PBEsol": -0.3, "LDA": -0.32, "HSE06": -0.28}, "d33_pm_per_V": {"r²SCAN+rVV10": 13.4, "r²SCAN": 12.6, "PBEsol": 16.3, "LDA": 16.9, "HSE06": 13.4}, "d31_pm_per_V": {"r²SCAN+rVV10": -4.6, "r²SCAN": -4.3, "PBEsol": -5.6, "LDA": -5.8, "HSE06": -4.6}, "d15_pm_per_V": {"r²SCAN+rVV10": -2.9, "r²SCAN": -2.8, "PBEsol": -3.3, "LDA": -3.3, "HSE06": -2.8}, "d33f_pm_per_V": {"r²SCAN+rVV10": 8.92, "r²SCAN": 8.5, "PBEsol": 10.39, "LDA": 10.56, "HSE06": 8.97}, "e31f_C_per_m2": {"r²SCAN+rVV10": -1.61, "r²SCAN": -1.52, "PBEsol": -1.78, "LDA": -1.91, "HSE06": -1.61}, "thickness_coupling_kt2_percent": {"r²SCAN+rVV10": 15.1, "r²SCAN": 14.0, "PBEsol": 16.9, "LDA": 18.1, "HSE06": 15.4}, "C33_GPa": {"r²SCAN+rVV10": 242, "r²SCAN": 244, "PBEsol": 218, "LDA": 225, "HSE06": 241}, "C11_GPa": {"r²SCAN+rVV10": 319, "r²SCAN": 318, "PBEsol": 299, "LDA": 314, "HSE06": 321}, "C12_GPa": {"r²SCAN+rVV10": 143, "r²SCAN": 140, "PBEsol": 139, "LDA": 148, "HSE06": 142}, "C13_GPa": {"r²SCAN+rVV10": 117, "r²SCAN": 114, "PBEsol": 115, "LDA": 122, "HSE06": 117}, "C44_GPa": {"r²SCAN+rVV10": 98, "r²SCAN": 98, "PBEsol": 91, "LDA": 95, "HSE06": 100}, "sound_speed_along_c_km_per_s": {"r²SCAN+rVV10": 9.01, "r²SCAN": 9.01, "PBEsol": 8.65, "LDA": 8.74, "HSE06": 9.01}, "gap_eV": {"r²SCAN+rVV10": 3.08, "r²SCAN": 3.08, "PBEsol": 2.59, "LDA": 2.71, "HSE06": 3.9}, "lattice_constants_A": {"r²SCAN+rVV10": [3.224, 5.014], "r²SCAN": [3.228, 5.028], "PBEsol": [3.23, 5.01], "LDA": [3.205, 4.963], "HSE06": [3.226, 5.014]}, "what_explains_them_in_r²SCAN+rVV10": {"c_over_a": 1.555, "mean_u": 0.3926, "least_and_most_buckling_of_a_column_A": [0.04, 0.65], "volume_per_cation_site_A3": 22.57, "density_g_per_cm3": 3.515, "by_element": {"Al": {"coordination": 4.0, "bond_A": 1.898, "bader_charge_e": 2.5, "born_charge_11_33_e": [2.62, 2.72], "shift_against_N_pm_per_MV_per_cm": 0.25, "shift_against_N_pm_per_percent_of_strain": 1.0}, "Sc": {"coordination": 4.0, "bond_A": 2.078, "bader_charge_e": 1.89, "born_charge_11_33_e": [3.0, 3.29], "shift_against_N_pm_per_MV_per_cm": 0.45, "shift_against_N_pm_per_percent_of_strain": 2.25}, "Ge": {"coordination": 3.9, "bond_A": 1.876, "bader_charge_e": 2.05, "born_charge_11_33_e": [3.13, 3.39], "shift_against_N_pm_per_MV_per_cm": 0.27, "shift_against_N_pm_per_percent_of_strain": 0.54}, "N": {"coordination": 3.7, "bond_A": 1.925, "bader_charge_e": -2.26, "born_charge_11_33_e": [-2.69, -2.85]}}, "largest_shear_stress_that_the_held_shape_leaves_GPa": 1.4, "vacancies'_and_guest_anions'_sites": [{"what": "cation vacancy", "bonded_sites": ["N", "N", "N", "N"], "nearest_dopant_A": 3.1}], "effective_polar_frequency_11_33_per_cm": [608, 506], "ions'_part_of_the_permittivity_33": {"linear": 7.15, "between fields of ±1 MV/cm": 7.13}, "with_the_ions_clamped": {"e33_C_per_m2": -0.51, "C33_GPa": 394}, "ions'_part_of_e33_C_per_m2": {"linear": 2.67, "between strains of ±0.5%": 2.67}}}}, "changes": {"from": "AlN with Sc on 25% of the cation sites, stress-free", "the wurtzite phase's static permittivity along c": {"r²SCAN+rVV10": 0.26, "r²SCAN": 0.22, "PBEsol": 0.28, "LDA": 0.27, "HSE06": 0.14, "methods_agree_on_the_sign": "yes"}, "the wurtzite phase's e33, in C/m²": {"r²SCAN+rVV10": -0.09, "r²SCAN": -0.09, "PBEsol": -0.09, "LDA": -0.11, "HSE06": -0.11, "methods_agree_on_the_sign": "yes"}, "the wurtzite phase's d33 with its plane clamped, in pm/V": {"r²SCAN+rVV10": -0.14, "r²SCAN": -0.16, "PBEsol": -0.16, "LDA": -0.28, "HSE06": -0.23, "methods_agree_on_the_sign": "yes"}, "the wurtzite phase's thickness coupling kt², in %": {"r²SCAN+rVV10": -1.0, "r²SCAN": -1.0, "PBEsol": -1.1, "LDA": -1.4, "HSE06": -1.2, "methods_agree_on_the_sign": "yes"}, "the wurtzite phase's C33, in GPa": {"r²SCAN+rVV10": -6, "r²SCAN": -7, "PBEsol": -6, "LDA": -5, "HSE06": -5, "methods_agree_on_the_sign": "yes"}}, "r²SCAN+rVV10_structure_of_the_wurtzite_phase": {"cell_A": [[9.673, 0.0, 0.0], [0.0, 11.169, 0.0], [0.0, 0.0, 10.028]], "fractional_positions": {"Al": "0.9995 0.0041 0.0015; 0.1608 0.2527 0.0030; 0.9985 0.1635 0.2519; 0.1606 0.4131 0.2476; 0.9937 0.0012 0.5042; 0.1540 0.2529 0.5006; 0.9964 0.1684 0.7534; 0.1611 0.4146 0.7533; 0.0009 0.5006 0.0001; 0.1543 0.9187 0.2594; 0.9972 0.4948 0.5015; 0.1596 0.7526 0.5075; 0.9912 0.6655 0.7501; 0.1598 0.9193 0.7484; 0.3307 0.1718 0.2614; 0.5095 0.2474 0.4990; 0.3328 0.5009 0.0137; 0.5005 0.7515 0.9959; 0.5077 0.9205 0.2579; 0.5110 0.7515 0.5068; 0.5050 0.9137 0.7464; 0.8349 0.2445 0.0023; 0.6674 0.1567 0.2566; 0.6753 0.9977 0.5045; 0.8333 0.2486 0.5016; 0.6719 0.1628 0.7502; 0.8390 0.7497 0.0001; 0.8402 0.9189 0.2561; 0.6778 0.5015 0.5088; 0.8335 0.7516 0.5043; 0.6790 0.6734 0.7518; 0.8405 0.9162 0.7506", "Sc": "0.1585 0.7512 0.9886; 0.3325 0.0040 0.0100; 0.5014 0.2580 0.0097; 0.3327 0.9945 0.4820; 0.3261 0.1627 0.7370; 0.5029 0.4143 0.7215; 0.3329 0.6734 0.2458; 0.3366 0.4912 0.4722; 0.3337 0.6657 0.7371; 0.6726 0.9977 0.9968; 0.8255 0.4103 0.2484; 0.6662 0.6701 0.2466", "Ge": "0.0005 0.6671 0.2534; 0.8388 0.4164 0.7522; 0.6615 0.5062 0.9981", "N": "0.9996 0.0023 0.1929; 0.1604 0.2478 0.1942; 0.9950 0.1634 0.4429; 0.1441 0.4088 0.4343; 0.9975 0.0063 0.6934; 0.1443 0.2573 0.6890; 0.9978 0.1691 0.9432; 0.1628 0.4179 0.9456; 0.0033 0.5090 0.1887; 0.1490 0.7589 0.1983; 0.9979 0.6622 0.4443; 0.1436 0.9100 0.4461; 0.9979 0.4995 0.6944; 0.1461 0.7547 0.6990; 0.9833 0.6552 0.9362; 0.1566 0.9278 0.9368; 0.3268 0.9968 0.2290; 0.5010 0.2147 0.2023; 0.3285 0.1831 0.4545; 0.5218 0.4122 0.4961; 0.3325 0.9799 0.6923; 0.5125 0.2325 0.6908; 0.3203 0.1766 0.9434; 0.5005 0.4366 0.9393; 0.3131 0.5001 0.2010; 0.5022 0.7686 0.1815; 0.3345 0.6842 0.4623; 0.5215 0.9102 0.4455; 0.3129 0.4915 0.6844; 0.5210 0.7516 0.6937; 0.3412 0.6628 0.9524; 0.4993 0.9086 0.9336; 0.6752 0.9931 0.2046; 0.8322 0.2331 0.1893; 0.6740 0.1614 0.4481; 0.8340 0.4144 0.4552; 0.6750 0.9977 0.6979; 0.8335 0.2539 0.6943; 0.6789 0.1728 0.9351; 0.8333 0.4150 0.9441; 0.6710 0.5048 0.1761; 0.8505 0.7569 0.1910; 0.6727 0.6643 0.4542; 0.8364 0.9140 0.4465; 0.6938 0.5115 0.7003; 0.8379 0.7539 0.6922; 0.6717 0.6712 0.9445; 0.8504 0.9082 0.9393"}}, "run_times": ["one phase's search with PET-MAD, and its r²SCAN+rVV10 relaxations in our DFT code, 2 runs (95 atoms): 514 to 557 s each on 8 vCPUs (AMD EPYC).", "r²SCAN+rVV10 relaxations and responses to fields and strains, for 1 phase, in our DFT code (95 atoms): 732 s on 16 vCPUs (AMD EPYC).", "the phases relaxed again in r²SCAN, in our DFT code, with steps from PET-MAD (95 atoms): 57 s on 8 vCPUs (AMD EPYC).", "r²SCAN relaxations and responses to fields and strains, for 1 phase, in our DFT code (95 atoms): 507 s on 16 vCPUs (AMD EPYC).", "the phases relaxed again in PBEsol, in our DFT code, with steps from PET-MAD (95 atoms): 56 s on 8 vCPUs (AMD EPYC).", "PBEsol relaxations and responses to fields and strains, for 1 phase, in our DFT code (95 atoms): 364 s on 16 vCPUs (AMD EPYC).", "the phases relaxed again in LDA, in our DFT code, with steps from PET-MAD (95 atoms): 41 s on 8 vCPUs (AMD EPYC).", "LDA relaxations and responses to fields and strains, for 1 phase, in our DFT code (95 atoms): 268 s on 16 vCPUs (AMD EPYC).", "HSE06 relaxations and responses to fields and strains, for 1 phase, in our DFT code (95 atoms): 149 s on one H200."]}